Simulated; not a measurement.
{"material": "Cu₆Sn₅ with Bi on 4 of 10 Sn sites", "family": "alloyed compounds of solder joints and wire bonds", "design": {"compound": "Cu6Sn5", "pad_additive": "none", "pad_percent": 10, "solder_additive": "Bi", "solder_percent": 40}, "formula": "Cu6Sn3Bi2", "started_from": "a measured structure of the plain compound (Larsson et al., Acta Crystallographica B, 1994; Crystallography Open Database 2101211)", "space_group_of_that_start": "C2/c", "method": "r²SCAN, at 0 K, with the cell and atoms relaxed and without spin–orbit coupling", "check_against_measurements": {"summary": "For plain compounds the change of volume passed its check against diffraction, where differences between two missed by 1.6 percentage points (root mean square, 106 crystals), or 2.1 for those of Fe and Co (19). So did an additive's effect on it in alloys without Fe or Co, missing by 0.8 in 10 series. The heat was compared with calorimetry on 52 crystals, and on 11 additions, whose effects it missed by 3.7 kJ for each mole of atoms, against a bar of 2.5, and the energy above rivals is unchecked.", "properties": {"change of volume": {"bar": "missed, with an error in an additive's effect of 1.01 percentage points in alloys with Fe or Co, the only ones that missed, against a bar of 1 and 1.7 for predicting no change", "least_change_taken_as_resolved": "2.2 percentage points"}, "heat of reaction": {"bar": "missed, with an error in a change of 11 kJ for each mole of atoms, against a bar of 8 and 27 for predicting no change", "least_change_taken_as_resolved": "11.1 kJ/mol of atoms"}}}, "warnings": "The compound is in the lowest of the ordered structures that were tried, which isn't always the one that is known, and it may form only when hot or under pressure. Most measured compounds of Cu, Ni, Fe and Co give out more heat than is calculated, so a positive heat needn't mean that one doesn't form. The rivals are the elements and a list of binary compounds, calculated in the same way, with no solid solutions or ternary compounds. Phonons aren't tested.", "volume_change_on_forming_from_the_solid_elements_percent": -8.39, "heat_of_formation_kJ_per_mole_of_atoms": 4.79, "energy_above_its_rivals_kJ_per_mole_of_atoms": 7.52, "rivals_lowest_mixture_by_shares_of_the_atoms": {"Cu": 0.273, "Bi": 0.182, "CuSn": 0.545}, "largest_move_of_an_atom_on_relaxing_angstrom": 0.24, "largest_strain_of_the_cells_shape_percent": 1.1, "passes_the_test_of_stability": false, "test_of_stability": "On relaxing, no atom moves by over 0.6 Å and the cell's shape strains by at most 12%. The crystal also lies at most 5 kJ for each mole of atoms above its rivals, or, if the compound without additives already lies above its own rivals, at most 5 kJ more than that.", "volume_cubic_angstrom_per_atom": 18.741, "density_g_per_cm3": 9.306, "structure_before_relaxing": {"cell_angstrom": [[6.7283, 0.0, 0.0], [2.6419, 6.1879, 0.0], [1.2797, 0.8451, 9.8949]], "symbols": ["Cu", "Cu", "Cu", "Cu", "Cu", "Cu", "Cu", "Cu", "Cu", "Cu", "Cu", "Cu", "Sn", "Sn", "Bi", "Bi", "Sn", "Sn", "Sn", "Sn", "Bi", "Bi"], "fractional_positions": [[0.0, 0.0, 0.0], [0.0, 0.0, 0.5], [0.1667, 0.8333, 0.25], [0.8333, 0.1667, 0.75], [0.3862, 0.4138, 0.2], [0.6138, 0.5862, 0.8], [0.5862, 0.6138, 0.3], [0.4138, 0.3862, 0.7], [0.811, 0.7972, 0.8917], [0.189, 0.2028, 0.1083], [0.2028, 0.189, 0.6083], [0.7972, 0.811, 0.3917], [0.8057, 0.1943, 0.25], [0.1943, 0.8057, 0.75], [0.2389, 0.5445, 0.4666], [0.7611, 0.4555, 0.5334], [0.4555, 0.7611, 0.0334], [0.5445, 0.2389, 0.9666], [0.9551, 0.6217, 0.1442], [0.0449, 0.3783, 0.8558], [0.3783, 0.0449, 0.3558], [0.6217, 0.9551, 0.6442]]}, "structure_after_relaxing": {"cell_angstrom": [[6.6867, -0.0193, -0.008], [2.6078, 6.1589, -0.0254], [1.2576, 0.802, 9.9952]], "symbols": ["Cu", "Cu", "Cu", "Cu", "Cu", "Cu", "Cu", "Cu", "Cu", "Cu", "Cu", "Cu", "Sn", "Sn", "Bi", "Bi", "Sn", "Sn", "Sn", "Sn", "Bi", "Bi"], "fractional_positions": [[0.0, 0.0, 0.0], [0.0, -0.0, 0.5], [0.15702, 0.84253, 0.23546], [0.84298, 0.15747, 0.76454], [0.37614, 0.43317, 0.19155], [0.62386, 0.56683, 0.80845], [0.57984, 0.63213, 0.27822], [0.42016, 0.36787, 0.72178], [0.81123, 0.7975, 0.89835], [0.18877, 0.2025, 0.10165], [0.19278, 0.17685, 0.62579], [0.80722, 0.82315, 0.37421], [0.80434, 0.20645, 0.24021], [0.19566, 0.79355, 0.75979], [0.23311, 0.56019, 0.47017], [0.76689, 0.43981, 0.52983], [0.44177, 0.78018, 0.02517], [0.55823, 0.21982, 0.97483], [0.94781, 0.62646, 0.14013], [0.05219, 0.37354, 0.85987], [0.365, 0.05967, 0.35405], [0.635, 0.94033, 0.64595]]}, "additives_sites": "One ordered arrangement, the lowest that the learned potential PET-MAD found on relaxing candidates. It also gave the starting volume.", "unused_percentage": "Where the design's additive is \"none\", nothing is added, and the percentage beside it has no effect.", "run_times": ["search of arrangements with the learned potential PET-MAD (22 atoms): 59 s on 16 vCPUs (AMD EPYC).", "r²SCAN relaxation of the cell (22 atoms): 253 s on 16 vCPUs (AMD EPYC).", "r²SCAN relaxation of the cell (22 atoms): 200 s on 60 vCPUs (AMD EPYC).", "r²SCAN bands in the DFT code (22 atoms): 75 s on 60 vCPUs (AMD EPYC)."]}